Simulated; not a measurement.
{"material": "amorphous SiO₂/largely crystalline HfO₂ with an oxide layer of 75% Y and 25% Ge", "family": "dipole layers between amorphous silica and largely crystalline hafnia", "design": {"dopant": "Y", "codopant": "Ge", "share": 25}, "added_cations_1e14_per_cm2": {"Ge": 1.81, "Y": 5.44}, "method": "Learned potentials made this structure. NEP89 quenched the two films, and PET-MAD relaxed them, and then, with every mass set to 25 u, melted the middle of the stack at 5000 K, held it at 3200 K for 4.5 ps, cooled it to 1400 K in 9 ps and then to 100 K, and relaxed it. r²SCAN at 500 eV (PAW, Γ point, dipole correction) then relaxed it for up to 12 steps, towards 0.12 eV/Å. Atoms tagged 0 stayed where the potentials put them, and those tagged 2 moved as one body. The undoped stacks' and crystalline oxides' values were calculated beforehand in the DFT code, with the same PAW files. A threshold shift is the vacuum step of a blank, which is the same stack with a layer of HfO₂, less this stack's.", "check_against_measurements": "This method missed its check: for six elements, differences between mean shifts were 0.32 V off, where 0.25 was allowed and predicting no change gives 0.44. That supports a large change's direction, and not its size. The other quantities are unchecked. No measured shift was compared for Ge. Measured with Y alone, in other stacks: −0.14 V for 0.1 nm of its oxide, and −0.22 V for 0.7 nm (Zheng et al., IEEE Transactions on Electron Devices, 2022).", "limits": "There is no silicon channel, gate metal or fixed charge, and the layer was put at the interface by hand. The potentials have no explicit long-range electrostatics. PET-MAD's energies favour large dipoles more than r²SCAN's do, so it probably exaggerates differences between layers. The slab's free faces can set its gap. The melt's height is fixed by an assumed volume for each oxide, which the added thickness mostly repeats.", "note": "This is one small glass. Its step scatters from glass to glass by 0.6 to 1.2 V, depending on the layer, so only the mean of many is a prediction. A state's shares are as the DFT code divides it among the atoms, and another division would give other shares.", "zero_of_the_shifts": "The blank only adds HfO₂ to HfO₂, which should shift nothing, yet its vacuum step lies 0.26 ± 0.05 V from that of the stack with no layer, for an unknown cause. So the zero of these shifts is unsure by about that much, and those from the blank were mostly more negative than the measured ones.", "threshold_shift_of_all_cells_V": {"mean": -0.322, "standard_error": 0.075, "cells": 128, "mean_from_the_stack_with_no_layer": -0.057}, "r2SCAN": {"vacuum_step_hafnia_less_silica_eV": 0.033, "slab_gap_eV": 3.151, "highest_filled_state_shares": {"O": 0.94, "Si": 0.0, "Hf": 0.04, "Y": 0.02, "Ge": 0.0}, "lowest_empty_state_shares": {"O": 0.62, "Si": 0.16, "Hf": 0.0, "Y": 0.04, "Ge": 0.17}, "threshold_shift_V": -1.415, "largest_force_left_eV_per_angstrom": 0.081, "dopants": {"Ge": {"effective_coordination_number": 3.96, "oxygen_bond_angstrom": 1.753, "share_of_its_oxygens_on_Si": 0.75, "share_of_its_oxygens_on_Hf": 0.12}, "Y": {"effective_coordination_number": 5.12, "oxygen_bond_angstrom": 2.252, "share_of_its_oxygens_on_Si": 0.4, "share_of_its_oxygens_on_Hf": 0.56}}, "Si_O_Si_bridges": 42, "oxygens_on_one_Si": 12, "O_O_bonds": 0}, "structure_from_the_learned_potentials": {"cell_angstrom": [10.5, 10.5, 29.0], "elements": "O O O O O O O O Si O Si O O O Si O Si O O Si O Si O O Si Si Si O O O Si O O O Si O Si O O O Si O O O O O O O O Si Si Si Si O Si O O O O Si O O Si O Si O Si O O O Si Si Hf O O Hf Hf O O O O Hf O O O O O Hf O Hf O O O O Hf O O Hf O Hf O Hf O O O O O O Hf O O O O Hf Hf Hf O Hf O O Hf O O O Hf O Hf O O O Hf Hf O O Hf O Hf O O O Hf O Hf O Y Y O O Y O O O Y Ge O O O O Y Ge Y O O O O", "tags": "001010101101101100101000000111100101010101101000101000101111001110101011212122221212212111121121211212122211222212112122112122122122112111121211111111111111111111111", "positions_angstrom": [[5.346, 7.885, 5.476], [6.791, 5.822, 5.877], [10.424, 0.571, 12.223], [0.037, 2.566, 6.692], [7.594, 7.251, 11.739], [3.437, 4.273, 8.111], [7.278, 4.795, 12.383], [1.665, 0.792, 5.724], [5.452, 9.963, 13.177], [6.144, 0.43, 9.983], [1.586, 2.216, 6.486], [7.318, 5.202, 9.87], [9.216, 0.047, 14.667], [2.336, 8.826, 7.223], [7.359, 10.117, 9.302], [1.571, 3.279, 9.914], [7.77, 0.373, 6.325], [4.191, 5.452, 5.853], [9.395, 3.263, 11.416], [1.474, 7.513, 7.699], [6.622, 2.701, 11.091], [8.383, 5.905, 6.146], [7.542, 0.557, 7.92], [5.347, 9.317, 7.673], [9.937, 8.491, 5.936], [5.214, 8.133, 8.787], [2.143, 9.734, 5.862], [1.039, 4.82, 11.897], [7.035, 9.511, 12.996], [3.877, 8.488, 9.743], [0.045, 0.456, 13.891], [5.153, 6.782, 7.872], [8.458, 3.424, 8.012], [4.671, 8.545, 12.857], [2.932, 2.97, 8.926], [5.038, 0.857, 12.215], [5.375, 6.476, 6.275], [9.596, 8.701, 12.244], [8.534, 5.994, 7.772], [2.486, 7.638, 11.71], [9.028, 3.075, 6.514], [2.513, 3.503, 13.684], [9.985, 4.898, 9.62], [8.937, 9.77, 6.026], [1.045, 9.433, 10.472], [9.098, 7.178, 5.4], [3.725, 9.862, 5.42], [1.899, 6.135, 6.919], [8.834, 10.104, 10.12], [8.52, 4.809, 8.882], [8.099, 8.269, 12.88], [2.922, 4.879, 6.68], [5.168, 9.394, 6.044], [10.449, 7.977, 7.391], [10.09, 9.872, 11.173], [0.84, 8.941, 5.157], [6.728, 8.552, 9.405], [1.264, 9.904, 14.266], [7.735, 2.473, 13.47], [2.132, 5.004, 13.099], [6.382, 10.398, 5.611], [2.355, 1.893, 7.873], [2.268, 8.33, 10.267], [4.16, 2.317, 9.918], [7.845, 3.247, 12.093], [8.192, 1.866, 5.817], [5.443, 1.63, 10.765], [2.261, 3.598, 5.888], [1.674, 7.231, 9.256], [8.988, 4.465, 5.662], [0.27, 3.981, 10.715], [6.878, 5.904, 11.261], [3.94, 2.419, 23.418], [6.527, 7.473, 16.513], [2.652, 4.172, 23.788], [5.335, 8.066, 17.887], [1.275, 4.171, 22.318], [0.153, 9.421, 22.021], [7.933, 5.914, 21.827], [7.927, 9.416, 21.826], [1.182, 2.408, 18.305], [3.937, 9.419, 23.418], [6.891, 5.203, 17.84], [5.406, 5.92, 22.02], [5.091, 7.669, 23.839], [3.95, 0.65, 20.114], [2.679, 9.419, 21.835], [5.388, 3.902, 17.456], [1.395, 5.892, 18.196], [10.28, 4.03, 17.62], [4.067, 5.386, 18.267], [7.897, 7.668, 23.779], [6.729, 0.675, 20.271], [4.308, 4.294, 15.784], [1.274, 7.672, 22.319], [9.223, 7.557, 19.812], [2.646, 0.669, 23.789], [2.849, 9.475, 19.653], [1.465, 7.764, 20.054], [3.943, 5.919, 23.416], [9.31, 4.131, 19.445], [6.526, 4.171, 22.313], [1.418, 0.641, 20.183], [10.338, 7.672, 23.843], [5.093, 4.17, 23.84], [2.649, 7.672, 23.791], [9.488, 9.419, 18.114], [2.005, 4.189, 20.229], [9.186, 9.419, 23.41], [2.683, 5.923, 21.834], [0.155, 2.421, 22.022], [5.402, 9.421, 22.023], [9.064, 4.074, 16.031], [9.188, 2.42, 23.411], [5.431, 0.824, 18.754], [0.064, 0.649, 18.561], [5.089, 0.67, 23.842], [2.631, 2.35, 19.695], [7.896, 0.672, 23.775], [10.336, 0.67, 23.839], [0.178, 7.69, 18.296], [4.164, 9.915, 17.877], [7.899, 4.172, 23.788], [6.706, 7.566, 19.865], [6.519, 0.671, 22.31], [7.929, 2.428, 21.827], [8.077, 9.304, 19.652], [0.158, 5.922, 22.026], [10.34, 4.169, 23.841], [9.308, 2.065, 17.692], [1.272, 0.671, 22.317], [9.187, 5.918, 23.413], [0.821, 7.74, 16.298], [6.675, 2.372, 18.331], [6.522, 7.671, 22.309], [3.958, 7.785, 19.518], [2.773, 6.032, 19.666], [2.924, 1.566, 15.57], [1.565, 9.681, 18.036], [2.681, 2.417, 21.836], [7.95, 5.843, 19.539], [5.403, 2.421, 22.022], [8.074, 2.498, 19.714], [6.861, 4.183, 20.272], [8.34, 2.027, 15.533], [7.978, 6.072, 16.041], [3.665, 5.55, 12.812], [0.293, 1.987, 14.489], [0.308, 7.874, 14.298], [4.944, 0.022, 14.59], [5.322, 6.387, 11.003], [6.235, 2.594, 15.922], [2.871, 9.717, 16.052], [1.742, 2.749, 15.125], [4.144, 2.527, 18.382], [9.189, 0.694, 19.975], [1.338, 4.029, 16.197], [1.551, 6.041, 14.186], [4.755, 2.389, 14.503], [4.126, 7.08, 12.096], [2.752, 5.864, 16.334], [9.361, 6.141, 17.724], [8.58, 7.464, 14.208], [6.624, 9.668, 18.247], [3.782, 7.791, 16.461]]}, "structure_after_r2SCAN": {"cell_angstrom": [10.5, 10.5, 29.0], "elements": "O O O O O O O O Si O Si O O O Si O Si O O Si O Si O O Si Si Si O O O Si O O O Si O Si O O O Si O O O O O O O O Si Si Si Si O Si O O O O Si O O Si O Si O Si O O O Si Si Hf O O Hf Hf O O O O Hf O O O O O Hf O Hf O O O O Hf O O Hf O Hf O Hf O O O O O O Hf O O O O Hf Hf Hf O Hf O O Hf O O O Hf O Hf O O O Hf Hf O O Hf O Hf O O O Hf O Hf O Y Y O O Y O O O Y Ge O O O O Y Ge Y O O O O", "tags": "001010101101101100101000000111100101010101101000101000101111001110101011212122221212212111121121211212122211222212112122112122122122112111121211111111111111111111111", "positions_angstrom": [[5.346, 7.885, 5.476], [6.791, 5.822, 5.877], [10.452, 0.649, 12.026], [0.037, 2.566, 6.692], [7.736, 7.197, 11.634], [3.437, 4.273, 8.111], [7.218, 4.774, 12.316], [1.665, 0.792, 5.724], [5.543, 9.944, 13.077], [6.123, 0.4, 9.923], [1.586, 2.216, 6.486], [7.294, 5.166, 9.827], [9.275, 0.053, 14.453], [2.336, 8.826, 7.223], [7.355, 10.103, 9.27], [1.558, 3.271, 9.874], [7.77, 0.373, 6.325], [4.191, 5.452, 5.853], [9.358, 3.288, 11.287], [1.474, 7.513, 7.699], [6.608, 2.712, 10.948], [8.383, 5.905, 6.146], [7.542, 0.557, 7.92], [5.347, 9.317, 7.673], [9.937, 8.491, 5.936], [5.214, 8.133, 8.787], [2.143, 9.734, 5.862], [1.005, 4.852, 11.799], [7.101, 9.476, 12.796], [3.88, 8.515, 9.719], [0.103, 0.471, 13.69], [5.153, 6.782, 7.872], [8.458, 3.424, 8.012], [4.701, 8.546, 12.799], [2.932, 2.97, 8.926], [5.074, 0.842, 12.134], [5.375, 6.476, 6.275], [9.682, 8.734, 12.049], [8.534, 5.994, 7.772], [2.475, 7.756, 11.693], [9.028, 3.075, 6.514], [2.595, 3.45, 13.407], [10.006, 4.936, 9.554], [8.937, 9.77, 6.026], [1.081, 9.513, 10.296], [9.098, 7.178, 5.4], [3.725, 9.862, 5.42], [1.899, 6.135, 6.919], [8.849, 10.134, 10.003], [8.52, 4.809, 8.882], [8.218, 8.282, 12.726], [2.922, 4.879, 6.68], [5.168, 9.394, 6.044], [10.449, 7.977, 7.391], [10.13, 9.933, 11.014], [0.84, 8.941, 5.157], [6.743, 8.542, 9.375], [1.336, 9.923, 13.977], [7.73, 2.383, 13.284], [2.215, 4.963, 12.89], [6.382, 10.398, 5.611], [2.355, 1.893, 7.873], [2.269, 8.382, 10.217], [4.144, 2.305, 9.886], [7.817, 3.237, 11.971], [8.192, 1.866, 5.817], [5.444, 1.617, 10.69], [2.261, 3.598, 5.888], [1.696, 7.227, 9.252], [8.988, 4.465, 5.662], [0.254, 3.988, 10.642], [6.894, 5.919, 11.197], [4.064, 2.42, 23.051], [6.63, 7.481, 16.122], [2.775, 4.173, 23.421], [5.504, 8.078, 17.548], [1.399, 4.172, 21.951], [0.276, 9.422, 21.654], [8.056, 5.915, 21.46], [8.051, 9.417, 21.46], [1.325, 2.403, 17.94], [4.061, 9.42, 23.051], [7.002, 5.233, 17.507], [5.53, 5.921, 21.653], [5.215, 7.67, 23.472], [4.086, 0.654, 19.768], [2.802, 9.42, 21.468], [5.5, 3.917, 17.151], [1.493, 5.888, 17.866], [10.414, 4.067, 17.305], [4.178, 5.365, 17.959], [8.02, 7.668, 23.412], [6.866, 0.681, 19.896], [4.4, 4.304, 15.47], [1.398, 7.673, 21.953], [9.346, 7.567, 19.463], [2.77, 0.67, 23.422], [2.997, 9.471, 19.315], [1.588, 7.768, 19.7], [4.066, 5.92, 23.049], [9.429, 4.163, 19.117], [6.65, 4.171, 21.946], [1.555, 0.648, 19.822], [10.461, 7.672, 23.476], [5.217, 4.17, 23.473], [2.772, 7.673, 23.424], [9.622, 9.432, 17.772], [2.112, 4.184, 19.861], [9.309, 9.42, 23.044], [2.806, 5.924, 21.467], [0.279, 2.422, 21.655], [5.525, 9.422, 21.656], [9.172, 4.061, 15.735], [9.311, 2.421, 23.044], [5.555, 0.826, 18.402], [0.199, 0.652, 18.236], [5.212, 0.671, 23.475], [2.758, 2.352, 19.341], [8.019, 0.673, 23.408], [10.459, 0.671, 23.472], [0.304, 7.698, 17.968], [4.298, 9.902, 17.556], [8.022, 4.173, 23.421], [6.823, 7.581, 19.467], [6.642, 0.672, 21.943], [8.053, 2.429, 21.46], [8.208, 9.324, 19.292], [0.282, 5.923, 21.66], [10.464, 4.169, 23.474], [9.437, 2.091, 17.421], [1.396, 0.672, 21.951], [9.311, 5.919, 23.046], [1.037, 7.792, 15.983], [6.825, 2.355, 17.95], [6.645, 7.672, 21.942], [4.077, 7.773, 19.154], [2.882, 6.032, 19.333], [3.022, 1.532, 15.297], [1.694, 9.682, 17.716], [2.804, 2.418, 21.469], [8.072, 5.846, 19.194], [5.527, 2.422, 21.655], [8.208, 2.499, 19.356], [6.964, 4.176, 19.892], [8.4, 2.014, 15.362], [8.068, 6.044, 15.71], [3.704, 5.498, 12.428], [0.372, 1.985, 14.299], [0.493, 7.857, 14.001], [5.102, 0.013, 14.494], [5.397, 6.539, 10.867], [6.326, 2.662, 15.622], [2.958, 9.665, 15.782], [1.846, 2.722, 14.886], [4.284, 2.53, 18.053], [9.332, 0.69, 19.644], [1.455, 4.053, 15.886], [1.751, 6.038, 13.982], [4.842, 2.372, 14.253], [4.135, 7.131, 11.962], [2.891, 5.876, 16.055], [9.486, 6.158, 17.363], [8.768, 7.485, 14.021], [6.779, 9.693, 17.868], [3.923, 7.781, 16.152]]}, "run_times": ["melt and quench of 2 cells with the learned potential PET-MAD, 64 runs (165 atoms): 2,286 to 6,324 s each on 4 vCPUs (AMD EPYC, Intel Xeon).", "r²SCAN relaxation, 128 runs (165 atoms): 93 to 1,275 s each on 16 vCPUs (AMD EPYC, Intel Xeon).", "HSE06 single point, 4 runs (165 atoms): 415 to 929 s each on 16 vCPUs (AMD EPYC, Intel Xeon)."]}